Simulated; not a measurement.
{"formula": "Sr5(AsO4)3F", "space_group": "P6_3/m", "property": "shifts of the vibrations at Γ with pressure", "method": {"name": "harmonic modes at Γ, from force constants by perturbation theory in r²SCAN, in cells with 2% less and more volume, with the shape and atoms relaxed", "program": "The DFT code, with our own scripts for the modes and their slopes", "known_error": "In our tests on 14 insulators without moments, half of 62 measured slopes, all under 10 cm⁻¹ per GPa, were met within 0.4, and nine in ten within 1.1."}, "notes": ["A Grüneisen parameter is −d ln ν/d ln V, and a slope is that times the frequency over the bulk modulus, both at zero pressure and 0 K.", "Under 50 cm⁻¹ neither a Grüneisen parameter nor a slope counts as a value, since a small error in the forces can change them much.", "In our tests, two codes' Grüneisen parameters differed by up to 0.15 for lines above 170 cm⁻¹, and mostly by up to 0.4 for those from 90 to 150, and none under 90 was compared. For a line near 90 cm⁻¹ that pressure softens fast, they were −5.9 and −4.4.", "Polar modes are taken at their transverse frequencies.", "The remaining notes are on the crystal's structure and ground state.", "The gap in r²SCAN is typically 20 to 30% too narrow, by our tests."], "values": {"highest_mode_slope_cm-1_per_GPa": 5.5, "highest_mode_gruneisen_parameter": 0.47, "least_gruneisen_parameter_of_modes_from_50_cm-1": -3.1, "modes": [{"frequency_cm-1": 30, "symmetry": "E1g", "allowed_in": "Raman", "gruneisen_parameter": null, "slope_cm-1_per_GPa": null, "kinetic_energy_and_motion": "O 47%, Sr 43%"}, {"frequency_cm-1": 59, "symmetry": "Bg", "allowed_in": "neither Raman nor infrared", "gruneisen_parameter": -1.4, "slope_cm-1_per_GPa": -1.1, "kinetic_energy_and_motion": "O 62%, Sr 24%; turns AsO₄ groups"}, {"frequency_cm-1": 71, "symmetry": "E1u", "allowed_in": "infrared", "gruneisen_parameter": 1.9, "slope_cm-1_per_GPa": 1.8, "kinetic_energy_and_motion": "Sr 56%, O 26%"}, {"frequency_cm-1": 71, "symmetry": "E2g", "allowed_in": "Raman", "gruneisen_parameter": 0.8, "slope_cm-1_per_GPa": 0.7, "kinetic_energy_and_motion": "Sr 67%, O 22%"}, {"frequency_cm-1": 74, "symmetry": "Au", "allowed_in": "infrared", "gruneisen_parameter": -3.1, "slope_cm-1_per_GPa": -3.0, "kinetic_energy_and_motion": "F 50%, O 45%"}, {"frequency_cm-1": 82, "symmetry": "E2u", "allowed_in": "neither Raman nor infrared", "gruneisen_parameter": 2.2, "slope_cm-1_per_GPa": 2.3, "kinetic_energy_and_motion": "Sr 60%, O 31%"}, {"frequency_cm-1": 87, "symmetry": "E1g", "allowed_in": "Raman", "gruneisen_parameter": 0.8, "slope_cm-1_per_GPa": 0.9, "kinetic_energy_and_motion": "Sr 66%, O 18%, As 16%"}, {"frequency_cm-1": 89, "symmetry": "E2g", "allowed_in": "Raman", "gruneisen_parameter": 0.8, "slope_cm-1_per_GPa": 0.9, "kinetic_energy_and_motion": "Sr 60%, As 23%, O 15%"}, {"frequency_cm-1": 98, "symmetry": "E2u", "allowed_in": "neither Raman nor infrared", "gruneisen_parameter": 1.0, "slope_cm-1_per_GPa": 1.4, "kinetic_energy_and_motion": "Sr 66%, As 22%"}, {"frequency_cm-1": 104, "symmetry": "Ag", "allowed_in": "Raman", "gruneisen_parameter": 1.3, "slope_cm-1_per_GPa": 1.8, "kinetic_energy_and_motion": "Sr 60%, As 25%, O 15%"}, {"frequency_cm-1": 105, "symmetry": "Bg", "allowed_in": "neither Raman nor infrared", "gruneisen_parameter": 1.2, "slope_cm-1_per_GPa": 1.6, "kinetic_energy_and_motion": "Sr 55%, As 21%, O 19%"}, {"frequency_cm-1": 108, "symmetry": "Bu", "allowed_in": "neither Raman nor infrared", "gruneisen_parameter": 3.4, "slope_cm-1_per_GPa": 4.8, "kinetic_energy_and_motion": "Sr 39%, As 34%, O 27%; shifts AsO₄ groups"}, {"frequency_cm-1": 119, "symmetry": "Au", "allowed_in": "infrared", "gruneisen_parameter": 1.5, "slope_cm-1_per_GPa": 2.4, "kinetic_energy_and_motion": "Sr 69%, O 24%"}, {"frequency_cm-1": 122, "symmetry": "Au", "allowed_in": "infrared", "gruneisen_parameter": -0.3, "slope_cm-1_per_GPa": -0.5, "kinetic_energy_and_motion": "F 41%, O 35%, Sr 22%"}, {"frequency_cm-1": 123, "symmetry": "E2g", "allowed_in": "Raman", "gruneisen_parameter": 2.5, "slope_cm-1_per_GPa": 4.0, "kinetic_energy_and_motion": "O 37%, Sr 33%, As 30%; shifts AsO₄ groups"}, {"frequency_cm-1": 126, "symmetry": "Ag", "allowed_in": "Raman", "gruneisen_parameter": 2.7, "slope_cm-1_per_GPa": 4.5, "kinetic_energy_and_motion": "Sr 39%, As 32%, O 30%; shifts AsO₄ groups"}, {"frequency_cm-1": 126, "symmetry": "Bg", "allowed_in": "neither Raman nor infrared", "gruneisen_parameter": 0.7, "slope_cm-1_per_GPa": 1.2, "kinetic_energy_and_motion": "Sr 53%, F 36%"}, {"frequency_cm-1": 129, "symmetry": "Bu", "allowed_in": "neither Raman nor infrared", "gruneisen_parameter": 0.7, "slope_cm-1_per_GPa": 1.2, "kinetic_energy_and_motion": "Sr 63%, As 21%, O 15%"}, {"frequency_cm-1": 134, "symmetry": "E1g", "allowed_in": "Raman", "gruneisen_parameter": 1.2, "slope_cm-1_per_GPa": 2.2, "kinetic_energy_and_motion": "O 54%, Sr 42%"}, {"frequency_cm-1": 138, "symmetry": "E1u", "allowed_in": "infrared", "gruneisen_parameter": 2.5, "slope_cm-1_per_GPa": 4.6, "kinetic_energy_and_motion": "Sr 63%, O 19%, As 18%"}, {"frequency_cm-1": 145, "symmetry": "Bu", "allowed_in": "neither Raman nor infrared", "gruneisen_parameter": 1.4, "slope_cm-1_per_GPa": 2.8, "kinetic_energy_and_motion": "Sr 66%, O 24%"}, {"frequency_cm-1": 147, "symmetry": "Ag", "allowed_in": "Raman", "gruneisen_parameter": 0.7, "slope_cm-1_per_GPa": 1.3, "kinetic_energy_and_motion": "As 42%, O 31%, Sr 27%; shifts AsO₄ groups"}, {"frequency_cm-1": 148, "symmetry": "E1u", "allowed_in": "infrared", "gruneisen_parameter": 1.5, "slope_cm-1_per_GPa": 2.9, "kinetic_energy_and_motion": "Sr 69%, O 19%"}, {"frequency_cm-1": 153, "symmetry": "E2g", "allowed_in": "Raman", "gruneisen_parameter": 1.3, "slope_cm-1_per_GPa": 2.7, "kinetic_energy_and_motion": "Sr 50%, As 27%, O 21%"}, {"frequency_cm-1": 159, "symmetry": "E2u", "allowed_in": "neither Raman nor infrared", "gruneisen_parameter": 1.4, "slope_cm-1_per_GPa": 3.0, "kinetic_energy_and_motion": "O 61%, Sr 32%"}, {"frequency_cm-1": 164, "symmetry": "Ag", "allowed_in": "Raman", "gruneisen_parameter": 1.7, "slope_cm-1_per_GPa": 3.7, "kinetic_energy_and_motion": "Sr 89%"}, {"frequency_cm-1": 165, "symmetry": "Bg", "allowed_in": "neither Raman nor infrared", "gruneisen_parameter": 1.1, "slope_cm-1_per_GPa": 2.4, "kinetic_energy_and_motion": "As 34%, O 32%, F 19%"}, {"frequency_cm-1": 167, "symmetry": "E1g", "allowed_in": "Raman", "gruneisen_parameter": 2.3, "slope_cm-1_per_GPa": 5.0, "kinetic_energy_and_motion": "Sr 40%, O 33%, As 27%"}, {"frequency_cm-1": 173, "symmetry": "E1u", "allowed_in": "infrared", "gruneisen_parameter": 1.76, "slope_cm-1_per_GPa": 4.0, "kinetic_energy_and_motion": "O 38%, As 33%, Sr 29%; shifts AsO₄ groups"}, {"frequency_cm-1": 173, "symmetry": "Bu", "allowed_in": "neither Raman nor infrared", "gruneisen_parameter": 1.17, "slope_cm-1_per_GPa": 2.7, "kinetic_energy_and_motion": "O 53%, As 36%; shifts AsO₄ groups"}, {"frequency_cm-1": 175, "symmetry": "E2g", "allowed_in": "Raman", "gruneisen_parameter": 1.99, "slope_cm-1_per_GPa": 4.6, "kinetic_energy_and_motion": "Sr 51%, O 37%"}, {"frequency_cm-1": 178, "symmetry": "E2u", "allowed_in": "neither Raman nor infrared", "gruneisen_parameter": 1.75, "slope_cm-1_per_GPa": 4.1, "kinetic_energy_and_motion": "O 47%, Sr 33%, As 20%"}, {"frequency_cm-1": 183, "symmetry": "Au", "allowed_in": "infrared", "gruneisen_parameter": 2.26, "slope_cm-1_per_GPa": 5.5, "kinetic_energy_and_motion": "Sr 47%, As 30%, O 23%"}, {"frequency_cm-1": 189, "symmetry": "Bu", "allowed_in": "neither Raman nor infrared", "gruneisen_parameter": 1.9, "slope_cm-1_per_GPa": 4.8, "kinetic_energy_and_motion": "O 57%, Sr 28%"}, {"frequency_cm-1": 195, "symmetry": "E2g", "allowed_in": "Raman", "gruneisen_parameter": 1.84, "slope_cm-1_per_GPa": 4.7, "kinetic_energy_and_motion": "O 56%, Sr 27%, As 16%"}, {"frequency_cm-1": 197, "symmetry": "Ag", "allowed_in": "Raman", "gruneisen_parameter": 1.51, "slope_cm-1_per_GPa": 4.0, "kinetic_energy_and_motion": "O 90%; turns AsO₄ groups"}, {"frequency_cm-1": 200, "symmetry": "Bg", "allowed_in": "neither Raman nor infrared", "gruneisen_parameter": 1.03, "slope_cm-1_per_GPa": 2.7, "kinetic_energy_and_motion": "Sr 38%, F 27%, O 24%"}, {"frequency_cm-1": 204, "symmetry": "Ag", "allowed_in": "Raman", "gruneisen_parameter": 1.97, "slope_cm-1_per_GPa": 5.3, "kinetic_energy_and_motion": "Sr 73%, O 17%"}, {"frequency_cm-1": 208, "symmetry": "Bu", "allowed_in": "neither Raman nor infrared", "gruneisen_parameter": 1.77, "slope_cm-1_per_GPa": 4.9, "kinetic_energy_and_motion": "Sr 86%"}, {"frequency_cm-1": 213, "symmetry": "E1u", "allowed_in": "infrared", "gruneisen_parameter": 1.83, "slope_cm-1_per_GPa": 5.2, "kinetic_energy_and_motion": "O 68%, Sr 25%; turns AsO₄ groups"}, {"frequency_cm-1": 232, "symmetry": "E2u", "allowed_in": "neither Raman nor infrared", "gruneisen_parameter": 1.92, "slope_cm-1_per_GPa": 5.9, "kinetic_energy_and_motion": "O 90%; turns AsO₄ groups"}, {"frequency_cm-1": 234, "symmetry": "Bg", "allowed_in": "neither Raman nor infrared", "gruneisen_parameter": 1.77, "slope_cm-1_per_GPa": 5.5, "kinetic_energy_and_motion": "O 88%; turns AsO₄ groups"}, {"frequency_cm-1": 239, "symmetry": "E1g", "allowed_in": "Raman", "gruneisen_parameter": 2.04, "slope_cm-1_per_GPa": 6.5, "kinetic_energy_and_motion": "O 88%; turns AsO₄ groups"}, {"frequency_cm-1": 245, "symmetry": "Au", "allowed_in": "infrared", "gruneisen_parameter": 1.84, "slope_cm-1_per_GPa": 6.0, "kinetic_energy_and_motion": "O 94%; turns AsO₄ groups"}, {"frequency_cm-1": 271, "symmetry": "E2g", "allowed_in": "Raman", "gruneisen_parameter": 2.92, "slope_cm-1_per_GPa": 10.5, "kinetic_energy_and_motion": "F 87%"}, {"frequency_cm-1": 276, "symmetry": "E1u", "allowed_in": "infrared", "gruneisen_parameter": 2.66, "slope_cm-1_per_GPa": 9.7, "kinetic_energy_and_motion": "F 85%"}, {"frequency_cm-1": 332, "symmetry": "Bg", "allowed_in": "neither Raman nor infrared", "gruneisen_parameter": 0.71, "slope_cm-1_per_GPa": 3.1, "kinetic_energy_and_motion": "O 97%; bends AsO₄ groups"}, {"frequency_cm-1": 335, "symmetry": "E1g", "allowed_in": "Raman", "gruneisen_parameter": 0.6, "slope_cm-1_per_GPa": 2.6, "kinetic_energy_and_motion": "O 98%; bends AsO₄ groups"}, {"frequency_cm-1": 337, "symmetry": "E2u", "allowed_in": "neither Raman nor infrared", "gruneisen_parameter": 0.47, "slope_cm-1_per_GPa": 2.1, "kinetic_energy_and_motion": "O 97%; bends AsO₄ groups"}, {"frequency_cm-1": 352, "symmetry": "Ag", "allowed_in": "Raman", "gruneisen_parameter": 0.83, "slope_cm-1_per_GPa": 3.9, "kinetic_energy_and_motion": "O 93%; bends AsO₄ groups"}, {"frequency_cm-1": 354, "symmetry": "E2g", "allowed_in": "Raman", "gruneisen_parameter": 0.87, "slope_cm-1_per_GPa": 4.1, "kinetic_energy_and_motion": "O 98%; bends AsO₄ groups"}, {"frequency_cm-1": 370, "symmetry": "E1u", "allowed_in": "infrared", "gruneisen_parameter": 0.74, "slope_cm-1_per_GPa": 3.7, "kinetic_energy_and_motion": "O 95%; bends AsO₄ groups"}, {"frequency_cm-1": 374, "symmetry": "Bu", "allowed_in": "neither Raman nor infrared", "gruneisen_parameter": 0.52, "slope_cm-1_per_GPa": 2.6, "kinetic_energy_and_motion": "O 85%; bends AsO₄ groups"}, {"frequency_cm-1": 378, "symmetry": "Au", "allowed_in": "infrared", "gruneisen_parameter": 0.33, "slope_cm-1_per_GPa": 1.6, "kinetic_energy_and_motion": "O 87%; bends AsO₄ groups"}, {"frequency_cm-1": 388, "symmetry": "Au", "allowed_in": "infrared", "gruneisen_parameter": 0.58, "slope_cm-1_per_GPa": 3.0, "kinetic_energy_and_motion": "O 90%; bends AsO₄ groups"}, {"frequency_cm-1": 389, "symmetry": "E1u", "allowed_in": "infrared", "gruneisen_parameter": 0.33, "slope_cm-1_per_GPa": 1.7, "kinetic_energy_and_motion": "O 70%, As 25%; bends AsO₄ groups"}, {"frequency_cm-1": 390, "symmetry": "E2u", "allowed_in": "neither Raman nor infrared", "gruneisen_parameter": 0.32, "slope_cm-1_per_GPa": 1.7, "kinetic_energy_and_motion": "O 82%, As 17%; bends AsO₄ groups"}, {"frequency_cm-1": 391, "symmetry": "E2g", "allowed_in": "Raman", "gruneisen_parameter": 0.26, "slope_cm-1_per_GPa": 1.3, "kinetic_energy_and_motion": "O 70%, As 28%; bends AsO₄ groups"}, {"frequency_cm-1": 406, "symmetry": "Bu", "allowed_in": "neither Raman nor infrared", "gruneisen_parameter": 0.53, "slope_cm-1_per_GPa": 2.9, "kinetic_energy_and_motion": "O 82%, As 17%; bends AsO₄ groups"}, {"frequency_cm-1": 416, "symmetry": "Ag", "allowed_in": "Raman", "gruneisen_parameter": 0.39, "slope_cm-1_per_GPa": 2.2, "kinetic_energy_and_motion": "O 77%, As 19%; bends AsO₄ groups"}, {"frequency_cm-1": 420, "symmetry": "E1g", "allowed_in": "Raman", "gruneisen_parameter": 0.26, "slope_cm-1_per_GPa": 1.4, "kinetic_energy_and_motion": "O 82%, As 18%; bends AsO₄ groups"}, {"frequency_cm-1": 425, "symmetry": "E1u", "allowed_in": "infrared", "gruneisen_parameter": 0.42, "slope_cm-1_per_GPa": 2.4, "kinetic_energy_and_motion": "O 80%, As 18%; bends AsO₄ groups"}, {"frequency_cm-1": 434, "symmetry": "Ag", "allowed_in": "Raman", "gruneisen_parameter": 0.48, "slope_cm-1_per_GPa": 2.8, "kinetic_energy_and_motion": "O 80%, As 19%; bends AsO₄ groups"}, {"frequency_cm-1": 448, "symmetry": "Bu", "allowed_in": "neither Raman nor infrared", "gruneisen_parameter": 0.55, "slope_cm-1_per_GPa": 3.3, "kinetic_energy_and_motion": "O 87%; bends AsO₄ groups"}, {"frequency_cm-1": 449, "symmetry": "Bg", "allowed_in": "neither Raman nor infrared", "gruneisen_parameter": 0.38, "slope_cm-1_per_GPa": 2.3, "kinetic_energy_and_motion": "O 87%; bends AsO₄ groups"}, {"frequency_cm-1": 450, "symmetry": "E2g", "allowed_in": "Raman", "gruneisen_parameter": 0.44, "slope_cm-1_per_GPa": 2.6, "kinetic_energy_and_motion": "O 82%, As 16%; bends AsO₄ groups"}, {"frequency_cm-1": 810, "symmetry": "E1u", "allowed_in": "infrared", "gruneisen_parameter": 0.52, "slope_cm-1_per_GPa": 5.5, "kinetic_energy_and_motion": "O 83%, As 17%; stretches As–O antisymmetrically"}, {"frequency_cm-1": 811, "symmetry": "Bu", "allowed_in": "neither Raman nor infrared", "gruneisen_parameter": 0.53, "slope_cm-1_per_GPa": 5.7, "kinetic_energy_and_motion": "O 87%; stretches As–O"}, {"frequency_cm-1": 811, "symmetry": "Au", "allowed_in": "infrared", "gruneisen_parameter": 0.5, "slope_cm-1_per_GPa": 5.4, "kinetic_energy_and_motion": "O 81%, As 19%; stretches As–O antisymmetrically"}, {"frequency_cm-1": 811, "symmetry": "E2g", "allowed_in": "Raman", "gruneisen_parameter": 0.55, "slope_cm-1_per_GPa": 6.0, "kinetic_energy_and_motion": "O 83%, As 17%; stretches As–O antisymmetrically"}, {"frequency_cm-1": 813, "symmetry": "Ag", "allowed_in": "Raman", "gruneisen_parameter": 0.53, "slope_cm-1_per_GPa": 5.7, "kinetic_energy_and_motion": "O 86%; stretches As–O"}, {"frequency_cm-1": 816, "symmetry": "E1g", "allowed_in": "Raman", "gruneisen_parameter": 0.49, "slope_cm-1_per_GPa": 5.3, "kinetic_energy_and_motion": "O 80%, As 20%; stretches As–O antisymmetrically"}, {"frequency_cm-1": 820, "symmetry": "E2g", "allowed_in": "Raman", "gruneisen_parameter": 0.51, "slope_cm-1_per_GPa": 5.6, "kinetic_energy_and_motion": "O 85%; stretches As–O"}, {"frequency_cm-1": 822, "symmetry": "E2u", "allowed_in": "neither Raman nor infrared", "gruneisen_parameter": 0.49, "slope_cm-1_per_GPa": 5.3, "kinetic_energy_and_motion": "O 80%, As 20%; stretches As–O antisymmetrically"}, {"frequency_cm-1": 829, "symmetry": "E1u", "allowed_in": "infrared", "gruneisen_parameter": 0.51, "slope_cm-1_per_GPa": 5.6, "kinetic_energy_and_motion": "O 96%; stretches As–O"}, {"frequency_cm-1": 832, "symmetry": "Bg", "allowed_in": "neither Raman nor infrared", "gruneisen_parameter": 0.48, "slope_cm-1_per_GPa": 5.3, "kinetic_energy_and_motion": "O 79%, As 21%; stretches As–O antisymmetrically"}, {"frequency_cm-1": 832, "symmetry": "Ag", "allowed_in": "Raman", "gruneisen_parameter": 0.5, "slope_cm-1_per_GPa": 5.5, "kinetic_energy_and_motion": "O 91%; stretches As–O"}, {"frequency_cm-1": 836, "symmetry": "Bu", "allowed_in": "neither Raman nor infrared", "gruneisen_parameter": 0.49, "slope_cm-1_per_GPa": 5.4, "kinetic_energy_and_motion": "O 93%; stretches As–O"}, {"frequency_cm-1": 837, "symmetry": "E2g", "allowed_in": "Raman", "gruneisen_parameter": 0.48, "slope_cm-1_per_GPa": 5.3, "kinetic_energy_and_motion": "O 92%; stretches As–O"}, {"frequency_cm-1": 845, "symmetry": "Ag", "allowed_in": "Raman", "gruneisen_parameter": 0.48, "slope_cm-1_per_GPa": 5.3, "kinetic_energy_and_motion": "O 82%, As 18%; stretches As–O antisymmetrically"}, {"frequency_cm-1": 849, "symmetry": "E1u", "allowed_in": "infrared", "gruneisen_parameter": 0.5, "slope_cm-1_per_GPa": 5.6, "kinetic_energy_and_motion": "O 80%, As 20%; stretches As–O antisymmetrically"}, {"frequency_cm-1": 876, "symmetry": "Bu", "allowed_in": "neither Raman nor infrared", "gruneisen_parameter": 0.47, "slope_cm-1_per_GPa": 5.5, "kinetic_energy_and_motion": "O 79%, As 21%; stretches As–O antisymmetrically"}], "bulk_modulus_GPa": 75, "percent_change_of_axes_for_1_percent_of_volume": {"a": 0.38, "c": 0.23}}, "structure": {"cell": {"a": 10, "c": 7.423}, "sites": [["Sr", "4f", "1/3", "2/3", 0.0008], ["Sr", "6h", 0.0104, 0.25, 0.25], ["As", "6h", 0.3997, 0.3684, 0.25], ["O", "6h", 0.1624, 0.6776, 0.25], ["O", "6h", 0.5299, 0.1251, 0.25], ["O", "12i", 0.0914, 0.3433, 0.5675], ["F", "2a", 0, 0, 0.25]], "relaxed_in": "r²SCAN", "starting_structure": "a measured one from the Crystallography Open Database"}, "ground_state": {"method": "r²SCAN", "program": "dft", "energy_above_hull_meV_per_atom": 0, "magnetic_order": "none"}, "notes_on_the_results": {"notes": ["A separate calculation of its harmonic spectrum, by frozen waves, found no imaginary mode at its own wavevectors."]}, "run_times": {"this_property": ["r²SCAN relaxation in a fixed cell, 5 runs (42 atoms, 80 k-points): from 19 s (1 step) to 41 s (5 steps) on 16 vCPUs (AMD EPYC), summing to 2.3 min.", "r²SCAN DFPT Γ-point phonons with their ground state, 3 runs (42 atoms, 3×3×3 k-mesh): 1.7 to 1.9 min each on 16 vCPUs (AMD EPYC), summing to 5.4 min.", "Together these used 2.0 vCPU-hours."]}}